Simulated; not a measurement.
{"formula": "Ti2Co", "space_group": "Fd-3m", "property": "magnetic moments under pressure", "method": {"name": "r²SCAN, from cells of slightly less and more volume with the shape and atoms relaxed, at 0 K", "program": "dft", "known_error": "In our tests of r²SCAN on three strongly magnetic metals, the net moment's fall with pressure was within 12% of the measured one in two of them, but three times too small in YFe₂, and in 29 crystals whose d ln m/d ln V was 1 or more, another meta-GGA found no magnetic order in half, and typically differed by a factor of two in the rest."}, "notes": ["The remaining notes are on the crystal's structure and ground state.", "r²SCAN puts the magnetic metals Cr, Fe and Co too low in energy beside many of their compounds, so one that has been made can seem unstable, most of all where that element is among its competing phases."], "caution": "Some of these results are doubtful; see the notes after them.", "values": {"log_moment_slope_with_log_volume": 6.58, "hydrostatic_bulk_modulus_GPa": 146}, "structure": {"origin_choice": 2, "cell": {"a": 11.191}, "sites": [["Ti", "16c", 0, 0, 0], ["Ti", "48f", 0.4381, 0.125, 0.125], ["Co", "32e", 0.215, 0.215, 0.215]], "relaxed_in": "r²SCAN", "starting_structure": "a calculated one from the Materials Project"}, "ground_state": {"method": "r²SCAN", "program": "dft", "energy_above_hull_meV_per_atom": 65, "magnetic_order": "antiferromagnetic"}, "notes_on_the_results": {"notes": ["With 2% less and more volume (steps of 0.02 in ln V), and the shape and atoms relaxed, in the same magnetic order, the pressure changes by +3.05 and −2.81 GPa, which is a bulk modulus of 146 GPa.", "The integral of the spin density's size, which is 0.44 μB per atom, changes by −13.69% when squeezed and by +12.63% when stretched, so d ln m/d ln V is 6.58.", "A small strain leads to a lower energy, so the structure may be unstable, and these results are for it with its symmetry kept.", "The remaining notes are on the crystal's structure and ground state.", "Another structure of this formula, one built by analogy with a form of Ti₂Rh, in space group I4/mmm, lies 51 meV per atom below the crystal.", "DFT often gives a metal weak moments that the real one lacks, so this one's may not be real."]}, "run_times": {"this_property": ["r²SCAN relaxation in a fixed cell, 3 runs (24 atoms, 7×7×7 k-mesh, spin-polarised): from 2.3 min (3 steps) to 3.1 min (4 steps) on 16 vCPUs (AMD EPYC), summing to 8.2 min."]}}